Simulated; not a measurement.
{"formula": "Y5GeAs4", "space_group": "I4/m", "property": "Bader charges", "method": {"name": "r²SCAN, with Bader's analysis of the density", "program": "our DFT code", "known_error": "In our tests on over 100 crystals, our DFT code's and VASP's mean charges of an element differed by 0.01 e in the median, and by about 0.3 e at most, in perchlorates, where our DFT code's match a calculation with all the electrons."}, "notes": ["A Bader charge is not an oxidation state: in a salt it's usually smaller, and in an alloy it also counts how the atoms share the space.", "Our own script averages the atoms' charges, and gives any maximum of the density on a bond between two like atoms of a non-metal or metalloid to those atoms.", "Electrons between the atoms, as in an electride, count as an atom's unless the density has a maximum there."], "values": {"mean_charges_e": {"Y": 1.79, "Ge": -1.77, "As": -1.79}, "mean_basin_volumes_Å3": {"Y": 15.8, "Ge": 34.3, "As": 33.7}}, "structure": {"cell": {"a": 9.23, "c": 5.823}, "sites": [["Y", "2a", 0, 0, 0], ["Y", "8h", 0.1981, 0.3987, 0], ["Ge", "2b", 0, 0, 0.5], ["As", "8h", 0.0996, 0.6999, 0]], "relaxed_in": "r²SCAN", "starting_structure": "a calculated one from the Alexandria database"}, "ground_state": {"method": "r²SCAN", "program": "our DFT code", "energy_above_hull_meV_per_atom": 56, "magnetic_order": "none"}, "run_times": {"this_property": ["Our DFT code, r²SCAN single point with Bader charges (10 atoms, 360 k-points): 24 s on 4 vCPUs (AMD EPYC)."]}}